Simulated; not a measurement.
{"property": "XPS core-level shifts at a defect", "host": "rutile TiO₂", "formula": "TiO2", "space_group": "P4_2/mnm", "defect": "Zr on a site of Ti", "symbol": "Zr_Ti(0)", "charge": 0, "series": ["Core-level shifts of the host's atoms around a guest on a site of Ti in rutile TiO₂"], "method": "Every value is calculated by DFT, and not measured, in the plane-wave PAW program VASP 6.6.1. The cell has 144 sites, on a lattice from r²SCAN in our DFT code, with one mean-value k-point, a cutoff of 410 eV and the PAW files O, Ti_sv and Zr_sv. The start is the lowest state of this charge in an earlier search of many sites, shapes and spins, in r²SCAN and HSE06. Its relaxation is in the meta-GGA r²SCAN, as a closed shell. That state's bonds, charges and core levels are used to choose at most three atoms, within 5.5 Å of the defect. On that structure, r²SCAN, the screened hybrid HSE06 and the GGA PBEsol give each one's binding energy as the difference of two total energies (ΔSCF), without and with a whole core hole. Its electron leaves the cell, the valence electrons relax, and the atoms and the other core electrons are held. The hole has no spin, and there is no spin–orbit coupling. Such an energy holds a constant of the PAW file, so only its shift is given, from a reference in the same supercell. Our own code aligns each cell with the perfect one by its far atoms' core levels, and takes out the potential of a charged defect's images, as Kumagai and Oba's point charges (Phys. Rev. B 89, 195205) in the crystal's calculated static permittivity. Bader charges are from critic2, with the smooth valence density summed in the whole density's basins, so they can differ from all-electron ones. The warm-ups start from neutral atoms' density, which in a charged cell draws a harmless warning from VASP's mixer (BRMIX).", "definitions": "A positive shift is to a higher binding energy. It's that between two peaks of one sample, with one Fermi level, in the limit of few defects. A defect that moves the Fermi level also moves all the peaks together, which isn't counted. A charged defect's own potential is counted, with no screening by free carriers or by a nearby defect of the other sign. The initial-state part is from the Kohn–Sham core level in the ground state, and the screening part is the rest, which is negative where the electrons screen the hole better than at the reference. The final state is the one that an SCF with a closed shell reached, and there are no satellites, widths or intensities. Few atoms lie beside a dilute defect, so a shift doesn't show that its peak could be seen. A small v is a vacancy.", "lab_check": "This method missed its lab check, whose mark was a mean miss of 25%. On 36 shifts of a host's atom with one or two known bonds changed, r²SCAN's mean miss was 0.63 eV, or 56% of the measured shifts' mean size (59% in HSE06 and 52% in PBEsol). Of the 34 that were measured at 0.3 eV or more, it gave 33 the right sign and 1 almost no shift, but it gave the smaller shift of Si–H in silicon the wrong sign. All are lines of O, C, Si, Ge or As, so no metal's line was checked, and none was measured at a lone defect in a bulk crystal. They are of the same bond at a surface, at an interface or in a film, where its strain, screening and charge differ. Our shift was too large in 13 of the 14 where our defect was charged (mostly O–H), and too small in 15 of the 22 where it was neutral. On 6 shifts between two forms of a guest, mostly in heavily doped or implanted samples, r²SCAN's mean miss was 2.55 eV (89%), with every sign right. Most of that miss is from two shifts in SiO₂ between forms of opposite charge, which it made about 2.5 times too large.", "known_error": "In our tests in r²SCAN, a cell about twice as large moved 35 shifts at 16 charged defects by a mean 0.02 eV (1.5% of their mean size) and at most 0.08, and 12 shifts at 6 neutral ones by a mean 0.04 eV (6%) and at most 0.15, at a deep defect in silicon. A cutoff of 600 eV with harder PAW files for the light elements moved 20 shifts by a mean 0.01 eV (0.7%). Like atoms' core levels in the perfect cells differ by up to 0.04 eV, and mostly by under 0.01, so a shift of under 0.1 eV means little. Searching 47 defects again, with three times the random moves, found a state that was over 0.1 eV lower at 5 of their 154 stable charges (3%), all in oxides.", "notes": ["Zr's own line isn't given, as this defect is the reference for Zr's other forms in this crystal."], "lines": [{"line": "O 1s", "atom": "O4", "which": "the O whose bonds the defect changes most, or one of several such, which is on or near a site of its own, 2.1 Å from the nearest part of the defect", "neighbours_in_r²SCAN": "2 Ti at 1.93 to 1.95 Å and 1 Zr at 2.07 Å", "Bader_charge_in_r²SCAN_e": -1.21, "against": "the line of O in the perfect crystal", "shift_eV": {"r²SCAN": 0.01, "HSE06": 0.0, "PBEsol": 0.02}, "agreement_between_methods": "The three methods agree that it's within 0.1 eV of zero. They span 0.02 eV.", "parts_in_r²SCAN_eV": {"initial_state": -0.14, "screening": 0.15}, "alignment_and_images_included_in_r²SCAN_eV": 0.07, "reference_sites_in_r²SCAN": [{"neighbours": "3 Ti at 1.95 to 1.98 Å", "Bader_charge_e": -1.17}]}, {"line": "Ti 2p", "atom": "Ti8", "which": "of the Ti at and around the defect, the one with the largest initial-state shift, which is on or near a site of its own, 3.0 Å from the nearest part of the defect", "neighbours_in_r²SCAN": "6 O at 1.92 to 1.99 Å", "Bader_charge_in_r²SCAN_e": 2.33, "against": "the line of Ti in the perfect crystal", "shift_eV": {"r²SCAN": -0.09, "HSE06": -0.1, "PBEsol": -0.09}, "agreement_between_methods": "The three methods agree that it's within 0.1 eV of zero. They span 0.01 eV.", "parts_in_r²SCAN_eV": {"initial_state": -0.13, "screening": 0.04}, "alignment_and_images_included_in_r²SCAN_eV": 0.07, "reference_sites_in_r²SCAN": [{"neighbours": "6 O at 1.95 to 1.98 Å", "Bader_charge_e": 2.34}]}], "structure_in_r²SCAN": {"shape": "One Zr lies on a 6-fold site of Ti, with 6 O at 2.06 to 2.07 Å.", "largest_force_eV_per_Å": 0.03, "triplet_above_the_closed_shell_at_this_structure_and_k_point_eV": 2.39, "nearest_and_most_shifted_atoms": {"columns": "atom, x, y and z (Å from the defect's middle), Bader charge (e), and initial-state shift (eV; O 1s and Ti 2p) from its own site in the perfect crystal, or for one of the defect's own atoms from its reference", "rows": ["Zr1 0.000 0.000 0.000 +2.67 –", "O2 1.457 1.454 0.001 -1.22 -0.09", "O3 -1.455 -1.458 0.001 -1.22 -0.09", "O4 -0.927 0.926 -1.599 -1.21 -0.14", "O5 -0.927 0.925 1.599 -1.21 -0.14", "O6 0.928 -0.928 -1.598 -1.21 -0.14", "O7 0.927 -0.928 1.599 -1.21 -0.14", "Ti8 -0.002 0.002 -3.025 +2.33 -0.13", "Ti9 0.000 -0.004 3.027 +2.33 -0.13", "O10 -1.382 3.172 0.001 -1.18 -0.02", "O11 -3.174 1.381 0.000 -1.18 -0.02", "O12 3.175 -1.384 0.001 -1.18 -0.02", "O13 1.384 -3.175 0.001 -1.18 -0.02", "O14 1.409 1.406 -2.961 -1.17 -0.05", "O15 1.408 1.406 2.962 -1.17 -0.05", "O16 -1.407 -1.410 -2.961 -1.17 -0.05"]}, "primitive_cell_Å": ["0.0000 0.0000 2.9532", "4.5962 0.0000 0.0000", "0.0000 4.5962 0.0000"], "supercell_matrix": [[3, 0, 2], [-3, 2, 0], [-3, 0, 2]], "nearest_image_Å": 12.8}, "run_times": ["r²SCAN relaxation in VASP, with core levels and a triplet's single point (144 atoms): 669 s on 16 vCPUs (AMD EPYC).", "r²SCAN relaxation of the perfect cell in VASP, with core levels and Bader charges (144 atoms): 364 s on 16 vCPUs (AMD EPYC).", "r²SCAN single point in VASP, and its Bader charges in critic2, 2 runs (144 atoms): 256 to 347 s each on 16 vCPUs (AMD EPYC).", "r²SCAN single points without a core hole and with each, in VASP, from a semilocal warm-up, 3 runs (144 atoms): 408 to 1,609 s each on 16 vCPUs (AMD EPYC, Intel Xeon).", "HSE06 single point without a core hole, in VASP, from a semilocal warm-up, 2 runs (144 atoms): 1,657 to 1,908 s each on 16 vCPUs (AMD EPYC).", "HSE06 single point with a core hole, in VASP, from a semilocal warm-up, 4 runs (144 atoms): 1,466 to 3,356 s each on 16 vCPUs (AMD EPYC, Intel Xeon).", "PBEsol single points without a core hole and with each, in VASP, from a semilocal warm-up, 3 runs (144 atoms): 265 to 798 s each on 16 vCPUs (AMD EPYC).", "PBEsol single point without a core hole, in VASP, from a semilocal warm-up (144 atoms): 177 s on 16 vCPUs (AMD EPYC)."]}